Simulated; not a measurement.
{"formula": "BP3N6", "space_group": "P2_1/c", "property": "large polarons", "method": {"name": "r²SCAN, by Fröhlich's model and Feynman's solution of it, from the band masses, the Born charges and the vibrations at Γ", "program": "dft", "known_error": "In our tests on six simple semiconductors and halides, the electrons' coupling lay within 20% of the value that follows from measurements in five (listed by Devreese, arXiv:cond-mat/0004497) and was half of it in CuCl (whose measured phonon we took from memory), and holes, edges of d or f bands and compounds of Pb, Bi or Po weren't tested."}, "notes": ["Masses are in electron masses, at the polar phonons' energy from each band edge, and α is the Fröhlich coupling. The model leaves out short-range forces, which can trap a carrier whatever its α.", "Here k is in the reciprocal vectors of the cell that is given.", "The remaining notes are on the crystal's structure and ground state.", "The gap in r²SCAN is typically 20 to 30% too narrow, by our tests."], "structure": {"cell": {"a": 5.045, "b": 4.551, "c": 17.39, "beta": 106.4}, "sites": [["B", "4e", 0.2147, 0.0911, 0.3766], ["P", "4e", 0.0441, 0.0947, 0.2058], ["P", "4e", 0.2157, 0.6133, 0.036], ["P", "4e", 0.4602, 0.0888, 0.1181], ["N", "4e", 0.0548, 0.5543, 0.7946], ["N", "4e", 0.0757, 0.0154, 0.443], ["N", "4e", 0.2255, 0.068, 0.8578], ["N", "4e", 0.2878, 0.5559, 0.5372], ["N", "4e", 0.3298, 0.0498, 0.1902], ["N", "4e", 0.4909, 0.0566, 0.5947]], "relaxed_in": "r²SCAN", "starting_structure": "a calculated one from the Open Quantum Materials Database"}, "values": {"electron_frohlich_coupling": null, "electron_polaron_binding_meV": null, "electron_polaron_mass_m_e": null, "hole_frohlich_coupling": 2.24, "hole_polaron_binding_meV": null, "hole_polaron_mass_m_e": null, "mean_longitudinal_polar_phonon_meV": 124}, "ground_state": {"method": "r²SCAN", "program": "dft", "energy_above_hull_meV_per_atom": 11, "magnetic_order": "none"}, "notes_on_the_results": {"notes": ["ε∞ is 4.28 and ε₀ is 7.92, and 1/ε∞ − 1/ε₀, as a mean over directions, is 0.107. The longitudinal polar modes that screen most lie between 66 and 171 meV.", "Electrons, at a point near k = (0, 0.33, 0): the conductivity mass is 4.4, and α uses ⟨√m⟩² = 4.2. Summed over the polar modes, α is 2.35, and with a mean phonon of 124 meV the length √(ħ/2mω) is 2.7 Å. The polaron is bound by 301 meV, and its mass is 7.3. By direction and band, the masses run from about 2.2 to 8.7 or more, so one mass stands for them only roughly. The polaron's binding and mass are unsure, and α is rough, since the length is too short for a model that treats the crystal as a continuum. None of these numbers for the electrons counts as a value, since in r²SCAN another valley, or a flat stretch of the band, lies within 0.05 eV of their edge, and the model leaves that out.", "Holes, at the zone-boundary point k = (0, 0.5, 0.5): the conductivity mass is 3.3, and α uses ⟨√m⟩² = 3.8, over 2 bands. Summed over the polar modes, α is 2.24, and with a mean phonon of 124 meV the length √(ħ/2mω) is 2.8 Å. The polaron is bound by 287 meV, and its mass is 5.3. The bands' mixing, which is left out, would make the polaron heavier. By direction and band, the masses run from about 1.1 to 15 or more, so one mass stands for them only roughly. The polaron's binding and mass count as no value, and α is rough, since the length is too short for a model that treats the crystal as a continuum. Many carriers would lie further from the edge than the band was followed, so the conductivity mass and the polaron's mass are rough.", "Each band within 0.12 eV of an edge is calculated out to 0.4 Å⁻¹ from it, and interpolated smoothly between the calculated directions. The conductivity mass is from the carriers' mean squared speed in those bands, by Boltzmann's weights. Their kT is set to two fifths of the phonons' energy, so that a parabolic band's current would be carried at that energy.", "For the coupling and the range of masses, a band is taken as a parabola in each direction, which understates α and the polaron's mass where it flattens further out. Where it doesn't reach the phonons' energy, the parabola is fitted where it comes nearest to that, and is rough. In the coupling, a split-off band counts by its Boltzmann factor at 300 K, or is left out if it's over 0.04 eV away and flat in some direction. A polaron's mass is the conductivity mass times the factor that Feynman's whole solution gives for the ellipsoid that best fits its band."]}, "run_times": {"this_property": ["r²SCAN DFPT Γ-point phonons, permittivity and Born charges with their ground state (40 atoms, 24 k-points, further k-points of its own for the field's response): 1.8 min on 16 vCPUs (Intel Xeon).", "r²SCAN single point with band energies, 8 runs (40 atoms, 24 k-points): from 7 s (bands at 5 k-points) to 40 s (bands at 197 k-points) on 16 vCPUs (Intel Xeon), summing to 2.1 min.", "r²SCAN single point with band energies (40 atoms, 24 k-points, bands at 1 k-point): 15 s on 4 vCPUs (Intel Xeon).", "Together these used 64 vCPU-minutes."]}}